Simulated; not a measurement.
{"formula": "AgAuH2F8", "space_group": "C2/m", "property": "electric field gradients and quadrupole couplings", "method": {"name": "r²SCAN+rVV10", "program": "dft", "known_error": "These runs use's own PAW data, which differ from the ground state's."}, "notes": ["The gradients are for atoms at rest. Vzz is the tensor's principal value of largest size. A coupling is the size of eQVzz/h, for the isotope's tabulated quadrupole moment Q (Stone, IAEA, INDC(NDS)-0833, 2021). A site's number counts its element's sites in the structure's order.", "Spin–orbit coupling is left out, which can move the gradients at and beside Au. In our tests it moved some heavy elements' by next to nothing, and Bi's in Bi₂Se₃ by over half.", "Our tests had no ²H.", "The remaining notes are on the crystal's structure and ground state.", "r²SCAN+rVV10 puts Cu's and Ag's filled d levels too high, so such a compound's gap is typically 1 to 2 eV too narrow, and can close."], "structure": {"cell": {"a": 7.904, "b": 5.395, "c": 6.971, "beta": 97.18}, "sites": [["Ag", "2a", 0, 0, 0], ["Au", "2c", 0, 0, 0.5], ["H", "4i", 0.3142, 0, 0.7937], ["F", "4i", 0.2437, 0, 0.5417], ["F", "4i", 0.3107, 0, 0.9289], ["F", "8j", -0.0054, 0.2328, 0.2891]], "relaxed_in": "r²SCAN+rVV10", "starting_structure": "a calculated one from the Alexandria database"}, "values": {"sites": {"Ag": {"Vzz_1e21_V_per_m2": 6.07, "asymmetry": 0.72}, "Au": {"Vzz_1e21_V_per_m2": 2.13, "asymmetry": 0.44, "Vzz_axis": "along c", "isotope": "197Au", "quadrupole_coupling_size_MHz": 28.2, "highest_NQR_line_MHz": 14.6}, "H": {"Vzz_1e21_V_per_m2": 3.69, "asymmetry": 0.01, "isotope": "2H", "quadrupole_coupling_size_MHz": 0.255, "highest_NQR_line_MHz": 0.192}, "F1": {"Vzz_1e21_V_per_m2": 28.3, "asymmetry": 0.15}, "F2": {"Vzz_1e21_V_per_m2": 22.0, "asymmetry": 0.08}, "F3": {"Vzz_1e21_V_per_m2": 27.3, "asymmetry": 0.14}}}, "ground_state": {"method": "r²SCAN+rVV10", "program": "dft", "energy_above_hull_meV_per_atom": 53, "magnetic_order": "none"}, "notes_on_the_results": {"notes": ["By Löwdin's projections in the DFT code, Au's d orbitals hold 8.29 electrons, and dxy + dx²−y² − (dxz + dyz)/2 − dz² is +0.10, with z along the axis of Vzz. These counts move charge from anions to cations, so they compare only between sites with like neighbours, and to about 0.03 electron. A positive imbalance makes Vzz more positive, but uneven p orbitals, which aren't counted, often outweigh it.", "The gradient at Au is less sure than the known error says. Those of linear gold(I) were 11 to 38% too small, and those of square-planar gold(III) up to 1.9 mm/s off, most of all where the measured one is near zero."]}, "run_times": {"this_property": ["r²SCAN+rVV10 single point with electric field gradients (12 atoms, 288 k-points): 37 s on 4 vCPUs (Intel Xeon).", "r²SCAN+rVV10 single point (12 atoms, 288 k-points): 14 s on 16 vCPUs (Intel Xeon).", "Together these used 6.2 vCPU-minutes."]}}